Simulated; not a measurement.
{"formula": "MgRh6Si4", "space_group": "P-6m2", "property": "relaxed structure and formation energy", "method": {"name": "r²SCAN", "program": "our DFT code", "known_error": "On alloys and other crystals with few anions or none in our tests, it missed measured formation enthalpies by 0.05 eV per atom and volumes by 1.5% on average. Its competing phases and elements may have used any of our builds. Put on one zero, their energies agreed within 0.13 meV per atom in nine of ten, but about one magnetic run in fifty ended in another state."}, "notes": ["A learned potential took the relaxation's first steps, and DFT finished it. No distortion of lower symmetry was looked for, except any that an order of spins or orbitals brings, so the crystal may be unstable against one.", "The hull is built from a list of measured and predicted phases of these elements, in the same method. Most of those were relaxed by a learned potential and then loosely by DFT, which in a few left the potential's cell as it was.", "In our tests the cohesive energies of 22 transition metals missed by 0.4 eV per atom on average, and a compound carries its elements' errors in proportion.", "The states at the Fermi level are averaged over about 0.1 eV.", "A label such as Rh1 counts that element's sites, in the structure's order.", "The formation energy is relative to hcp Mg, fcc Rh and diamond Si.", "Our list of phases has no other structure of this formula, so none was compared."], "values": {"formation_energy_eV_per_atom": -0.847, "energy_above_hull_meV_per_atom": 0, "cohesive_energy_eV_per_atom": 5.67, "band_gap_eV": 0.0, "states_at_fermi_level_per_eV_per_atom": 0.33, "unenhanced_sommerfeld_coefficient_mJ_per_K2_per_mol_of_atoms": 0.78, "density_g_per_cm3": 8.12, "volume_Å3_per_atom": 14.02, "magnetic_order": "none", "dimensions_of_bonding": 3, "is_polar": false, "nearest_neighbours_Å": {"Rh–Si": 2.37, "Mg–Rh": 2.96}, "neighbours": {"Mg": "6 Rh at 2.96 Å and 6 Si at 3.02 Å", "Rh1": "5 Si (1 at 2.43 and 4 at 2.44 Å) and 6 Rh (2 at 2.79 and 4 at 2.82 Å)", "Rh2": "4 Si (2 at 2.37 and 2 at 2.49 Å), 6 Rh (4 at 2.82 and 2 at 2.95 Å) and 2 Mg at 2.96 Å", "Si1": "9 Rh (3 at 2.43 and 6 at 2.49 Å) [tricapped trigonal prism]", "Si2": "6 Rh (2 at 2.37 and 4 at 2.44 Å), 2 Si at 2.82 Å and 2 Mg at 3.02 Å"}, "shortest_distances_of_other_pairs_Å": {"Mg–Mg": 3.64}, "lowest_mixture_of_other_formulas": [{"formula": "Rh3Si2", "space_group": "P-3m1", "share_of_atoms": 0.455, "formation_energy_eV_per_atom": -0.858, "structure_is_from": "the Materials Project"}, {"formula": "MgRh2Si", "space_group": "Fm-3m", "share_of_atoms": 0.364, "formation_energy_eV_per_atom": -0.799, "structure_is_from": "the Materials Project"}, {"formula": "RhSi", "space_group": "Pnma", "share_of_atoms": 0.182, "formation_energy_eV_per_atom": -0.846, "structure_is_from": "the Materials Project"}], "energy_above_that_mixture_meV_per_atom": -12}, "structure": {"cell": {"a": 6.992, "c": 3.643}, "sites": [["Mg", "1a", 0, 0, 0], ["Rh", "3j", 0.5337, 0.4663, 0], ["Rh", "3k", 0.1928, 0.8072, 0.5], ["Si", "1c", "1/3", "2/3", 0], ["Si", "3k", 0.8009, 0.1991, 0.5]], "relaxed_in": "r²SCAN", "before_relaxation": {"source": "a calculated one, made by putting other elements into a structure from the Materials Project or the Crystallography Open Database and relaxing it with the learned potential PET-OMat", "space_group": "P-6m2", "cell": {"a": 7.041, "c": 3.673}, "sites": [["Mg", "1a", 0, 0, 0], ["Rh", "3j", 0.5337, 0.4663, 0], ["Rh", "3k", 0.1923, 0.8077, 0.5], ["Si", "1c", "1/3", "2/3", 0], ["Si", "3k", 0.8009, 0.1991, 0.5]]}}, "repeats": [{"of": "relaxation and ground state", "report": ["VASP relaxed MgRh₆Si₄ again in r²SCAN, from our DFT code's structure but with its own starting spins, with VASP's own PAW files and energies of the elements. Our DFT code's values are in brackets.", "It has space group P-6m2, with a = 6.994 Å (6.992 Å), c = 3.640 Å (3.643 Å), and no atom shifted by more than 0.002 Å within the cell.", "Formation energy: −0.844 eV per atom (−0.847).", "Volume: 14.02 Å³ per atom (14.02).", "Gap: 0.00 eV (0.00)."], "run_times": {"this_calculation": ["The learned potential PET-OMat, finite-difference Hessian to precondition DFT's relaxation (11 atoms): 9 s on 4 vCPUs (AMD EPYC)."]}}], "notes_on_the_results": {"notes": ["The relaxed crystal is itself among the listed phases, one from Alexandria.", "No lower state came from starting with parallel spins."]}, "run_times": {"relaxation_and_ground_state": ["The learned potential PET-MAD, first guess at the structure, which DFT may not use (11 atoms): 13 s on 4 vCPUs (AMD EPYC).", "Our DFT code, r²SCAN single point, 5 runs (11 atoms): from 8 s (250 k-points, light settings) to 20 s (686 k-points) on 4 vCPUs (AMD EPYC), summing to 77 s.", "Our DFT code, r²SCAN relaxation (11 atoms, 270 k-points, 5 steps): 25 s on 4 vCPUs (AMD EPYC).", "Our DFT code, r²SCAN relaxation (11 atoms, 686 k-points, 4 steps): 12 s on 16 vCPUs (AMD EPYC).", "Our DFT code, r²SCAN single point with band energies (11 atoms, 396 k-points, bands at 148 k-points): 14 s on 16 vCPUs (AMD EPYC).", "Together these used 15 vCPU-minutes."]}}